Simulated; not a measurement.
{"formula": "TiFeCoGa", "space_group": "F-43m", "property": "Seebeck coefficient against doping and temperature", "of": {"carriers": "electrons"}, "method": {"name": "Boltzmann equation at a constant relaxation time, on r²SCAN's bands with spin–orbit coupling", "program": "The DFT code and BoltzTraP2 26.3.1", "known_error": "In our tests on six undoped semimetals at 300 K, it had the wrong sign in four, and missed the measured coefficients by 9 to 177 μV/K. In later tests with the DFT code on ScAs and WSi₂, whose bands overlap by over 1 eV, it had the right signs, and missed their small coefficients by up to 7 μV/K. In our tests on 18 doped crystals with gaps under 1 eV in r²SCAN, it missed 76 measured coefficients by 24 μV/K in the median, and nine in ten by under 100."}, "notes": ["BoltzTraP2 interpolated the bands from 205 k-points that symmetry leaves distinct, and misses further points near the edges by about 2 meV.", "In an intermetallic compound of a transition metal, HSE06 can make the gap far too wide.", "The undoped values hang on the gap, and the coefficient above all on the assumption that electrons and holes have the same relaxation time.", "Each mass is that of one parabolic band with as many electrons and the same conductivity or Seebeck coefficient. Those are of the electrons alone, and count the undoped crystal's own among them.", "While one sign of carrier conducts, the coefficient depends on how the relaxation time changes with energy, and not on its length. The second set of values has scattering in proportion to the density of states, which in doped crystals missed measurements by more, nearly always falling short, and sometimes had the wrong sign.", "Doping only moves the Fermi level in the static crystal's bands, which is crude at 10²¹ per cm³. Phonon drag and polarons are left out, and whether the crystal can be so doped or so heated isn't calculated.", "The remaining notes are on the crystal's structure and ground state.", "r²SCAN puts the magnetic metals Cr, Fe and Co too low in energy beside many of their compounds, so one that has been made can seem unstable, most of all where that element is among its competing phases.", "In an intermetallic compound, boride, carbide or silicide of a transition metal, the gap in r²SCAN can be too wide as well as too narrow."], "caution": "Some of these results are doubtful; see the notes after them.", "values": {"net_doping_per_cm3": [1e+18, 1e+19, 1e+20, 1e+21], "seebeck_coefficient_microvolt_per_K": {"300 K": [30, -40, -264, -121], "600 K": [28, 20, -66, -176], "900 K": [25, 22, -6, -161]}, "seebeck_coefficient_with_scattering_by_density_of_states_microvolt_per_K": {"300 K": [150, 159, 77, -85], "600 K": [108, 110, 123, 7], "900 K": [86, 87, 94, 95]}, "conductivity_over_relaxation_time_1e18_per_ohm_m_s": {"300 K": [1.7, 1.6, 3.7, 30], "600 K": [8.4, 8.3, 8.0, 25], "900 K": [17, 17, 16, 24]}, "undoped_seebeck_coefficient_microvolt_per_K": {"300 K": 39, "600 K": 29, "900 K": 25}, "undoped_seebeck_coefficient_with_scattering_by_density_of_states_microvolt_per_K": {"300 K": 148, "600 K": 108, "900 K": 86}, "undoped_conductivity_over_relaxation_time_1e18_per_ohm_m_s": {"300 K": 1.7, "600 K": 8.4, "900 K": 17}, "undoped_carriers_of_each_sign_per_cm3": {"300 K": 1.4e+19, "600 K": 8.4e+19, "900 K": 2.1e+20}, "fermi_level_above_the_conduction_band_bottom_eV": {"300 K": [-0.09, -0.08, -0.03, 0.05], "600 K": [-0.13, -0.13, -0.1, 0.01], "900 K": [-0.17, -0.17, -0.15, -0.04]}, "conductivity_mass_in_electron_masses": {"300 K": [0.83, 0.83, 0.84, 0.94], "600 K": [1.1, 1.1, 1.1, 1.2], "900 K": [1.3, 1.3, 1.3, 1.4]}, "seebeck_mass_in_electron_masses": {"300 K": [5.1, 5.0, 5.0, 4.6], "600 K": [4.5, 4.5, 4.5, 4.4], "900 K": [4.5, 4.5, 4.4, 4.4]}, "highest_power_factor_over_relaxation_time_1e10_W_per_m_K2_s": {"300 K": 48, "600 K": 79, "900 K": 64}, "doping_at_that_power_factor_per_cm3": {"300 K": 6e+20, "600 K": 1e+21, "900 K": 1e+21}, "seebeck_coefficient_at_that_power_factor_microvolt_per_K": {"300 K": -163, "600 K": -176, "900 K": -161}, "gap_of_these_bands_eV": 0.07}, "structure": {"cell": {"a": 5.758}, "sites": [["Ti", "4a", 0, 0, 0], ["Fe", "4c", 0.25, 0.25, 0.25], ["Co", "4d", 0.75, 0.75, 0.75], ["Ga", "4b", 0.5, 0.5, 0.5]], "relaxed_in": "r²SCAN", "starting_structure": "a calculated one from the Materials Project"}, "ground_state": {"method": "r²SCAN", "program": "dft", "energy_above_hull_meV_per_atom": 43, "magnetic_order": "none"}, "notes_on_the_results": {"notes": ["The undoped crystal's own electrons and holes change the coefficient by 10 μV/K or more up to 10²⁰ per cm³ at 300 K, up to 10²¹ at 600 K and up to 10²¹ at 900 K, and the second set's often at heavier doping and lower temperature too. Those values, of which some even have their sign reversed, hang on the gap, and on giving electrons and holes the same relaxation time. HSE06 gives these bands a gap of 1.01 eV.", "The bands have a gap of 0.07 eV, against a gap of 0.09 eV without spin–orbit coupling. A narrow gap or an overlap can change much with the method, and these results with it.", "Within 0.3 eV of their bottom, the conduction bands have minima at Γ (one valley, shared by 2 bands) and at X (3 valleys, 0.29 eV higher). Valleys with a barrier of under 15 meV between them count as one.", "The highest power factor is sought among the dopings of 10¹⁷ to 10²¹ per cm³ that give the coefficient the carriers' own sign, and leave the Fermi level within 0.5 eV of the gap. At 600 and 900 K it is still rising at one of those limits."]}, "run_times": {"this_property": ["r²SCAN+SOC single point with band energies, 4 runs (4 atoms, 10×10×10 k-mesh): from 17 s (bands at 100 k-points) to 22 s (bands at 18 k-points) on 4 vCPUs (Intel Xeon), summing to 78 s.", "BoltzTraP2, band interpolation and Boltzmann transport (4 atoms, 14 bands, 205 irreducible k-points): 29 s on 4 vCPUs (Intel Xeon).", "BoltzTraP2, band interpolation and search for valleys (4 atoms, 14 bands, 205 irreducible k-points): 44 s on 4 vCPUs (Intel Xeon).", "Together these used 10 vCPU-minutes."]}}